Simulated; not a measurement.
{"formula": "Mn5Al2B2", "space_group": "Cmce", "property": "relaxed structure and formation energy", "method": {"name": "r²SCAN", "program": "dft", "known_error": "On magnetic metals in our tests, it missed measured formation enthalpies by 0.08 eV per atom and volumes by 2% on average. Its competing phases and elements may have used one too. Put on one zero, their energies agreed within 0.13 meV per atom in nine of ten, but about one magnetic run in fifty ended in another state."}, "notes": ["A learned potential took the relaxation's first steps, and DFT finished it. No distortion of lower symmetry was looked for, except any that an order of spins or orbitals brings, so the crystal may be unstable against one.", "The hull is built from a list of measured and predicted phases of these elements, in the same method. Most of those were relaxed by a learned potential and then loosely by DFT, which in a few left the potential's cell as it was.", "In our tests the cohesive energies of 22 transition metals missed by 0.4 eV per atom on average, and a compound carries its elements' errors in proportion.", "The states at the Fermi level are averaged over about 0.1 eV.", "A label such as Mn1 counts that element's sites, in the structure's order.", "Our list of phases has no other structure of this formula, so none was compared.", "r²SCAN can give a metal moments that are too large, or that the real one lacks, and can choose the wrong order."], "structure": {"cell": {"a": 13.573, "b": 5.518, "c": 5.483}, "sites": [["Mn", "4a", 0, 0, 0], ["Mn", "16g", 0.1067, 0.1779, 0.3181], ["Al", "8d", 0.2335, 0, 0], ["B", "8f", 0, 0.1139, 0.6157]], "relaxed_in": "r²SCAN", "before_relaxation": {"source": "a calculated one from the Alexandria database", "space_group": "Cmce", "cell": {"a": 13.049, "b": 5.448, "c": 5.43}, "sites": [["Mn", "4a", 0, 0, 0], ["Mn", "16g", 0.1068, 0.1753, 0.3204], ["Al", "8d", 0.2302, 0, 0], ["B", "8f", 0, 0.1161, 0.6145]]}}, "values": {"formation_energy_eV_per_atom": -0.25, "energy_above_hull_meV_per_atom": 108, "cohesive_energy_eV_per_atom": 4.22, "band_gap_eV": 0.0, "states_at_fermi_level_per_eV_per_atom": 0.38, "unenhanced_sommerfeld_coefficient_mJ_per_K2_per_mol_of_atoms": 0.89, "density_g_per_cm3": 5.67, "volume_Å3_per_atom": 11.41, "magnetic_order": "antiferromagnetic", "kind_of_order_is_decided_in_this_method": true, "net_moment_μB_per_formula_unit": 0.0, "dimensions_of_bonding": 3, "is_polar": false, "nearest_neighbours_Å": {"B–B": 1.79, "Mn–B": 2.16, "Mn–Al": 2.58}, "neighbours": {"Mn1": "4 B (2 at 2.20 and 2 at 2.22 Å) and 8 Mn (4 at 2.47 and 4 at 2.50 Å)", "Mn2": "3 B (1 at 2.16, 1 at 2.20 and 1 at 2.21 Å), 8 Mn at 2.47 to 2.90 Å and 3 Al (1 at 2.58, 1 at 2.64 and 1 at 2.67 Å)", "Al": "6 Mn (2 at 2.58, 2 at 2.64 and 2 at 2.67 Å) and 4 Al (2 at 2.78 and 2 at 2.80 Å)", "B": "1 B at 1.79 Å and 8 Mn at 2.16 to 2.22 Å"}, "lowest_mixture_of_other_formulas": [{"formula": "MnB", "space_group": "Pnma", "share_of_atoms": 0.444, "formation_energy_eV_per_atom": -0.468, "structure_is_from": "the Materials Project"}, {"formula": "MnAl", "space_group": "P4/mmm", "share_of_atoms": 0.333, "formation_energy_eV_per_atom": -0.324, "structure_is_from": "the Materials Project"}, {"formula": "Mn3Al", "space_group": "I4/mmm", "share_of_atoms": 0.222, "formation_energy_eV_per_atom": -0.186, "structure_is_from": "our own calculations"}], "energy_above_that_mixture_meV_per_atom": 108}, "notes_on_the_results": {"notes": ["The formation energy is relative to antiferromagnetic δ-Mn (lower in r²SCAN than its usual form), fcc Al and α-rhombohedral B."]}, "run_times": {"relaxation_and_ground_state": ["The learned potential PET-OMat, first guess at the structure, which DFT may not use (18 atoms): 8 s on 4 vCPUs (Intel Xeon).", "r²SCAN single point, 21 runs: from 18 s (18 atoms, 200 k-points, light settings) to 5.0 min (36 atoms, 240 k-points, spin-polarised) on 4 vCPUs, summing to 23 min.", "r²SCAN single point (18 atoms, 480 k-points, spin-polarised): 19 s on 16 vCPUs (AMD EPYC).", "r²SCAN relaxation (18 atoms, 200 k-points, spin-polarised, 7 steps): 79 s on 4 vCPUs (Intel Xeon 6975P-C).", "r²SCAN relaxation, 3 runs (spin-polarised): from 40 s to 44 s (both of those: 18 atoms, 200 k-points, 7 steps) on 16 vCPUs (Intel Xeon), summing to 2.1 min.", "r²SCAN relaxation (18 atoms, 200 k-points, spin-polarised, 7 steps): 4 s on one H100 GPU.", "r²SCAN single point, with its SCF unconverged, 3 runs (spin-polarised, light settings): from 3.5 min to 5.4 min (both of those: 18 atoms, 200 k-points) on 4 vCPUs, summing to 14 min.", "r²SCAN single point, 2 runs (spin-polarised, light settings): 38 s (18 atoms, 200 k-points) and 79 s (36 atoms, 100 k-points) on one H100 GPU.", "r²SCAN single point (18 atoms, 200 k-points, spin-polarised, light settings): 1.8 min on 16 vCPUs (AMD EPYC).", "r²SCAN single point with band energies (36 atoms, 240 k-points, bands at 140 k-points, spin-polarised): 2.6 min on 16 vCPUs (Intel Xeon).", "Together these used 4.4 vCPU-hours and 2.0 min of an H100."]}}